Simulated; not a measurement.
{"step": "AlFI* → AlF* + I*", "face": "Al₃Ti(110)", "about": "Part of a network of reactions for the thermal atomic layer deposition of Al3Ti on itself. The slab was cut from the crystal at rev-vdW-DF2's lattice (a = 3.833, c = 8.610 Å), and is 8.1 Å thick, with its lowest 57% of atoms held and Al outermost. In rev-vdW-DF2 it had the lowest surface energy of 23 endings of 9 low-index faces that aren't polar, each in its smallest cell, at chemical potentials midway between those of the film's equilibria with its two neighbouring solids. In rev-vdW-DF2's tests of this slab with Cl, CO and an adatom, a finer k-mesh than the energies' moved an energy of adsorption by up to 0.03 eV (1.9%), a wider cell (where the site was the same) by 0.007 eV (0.5%), and more held layers by 0.07 eV (4.5%), where the percentages are of those energies' mean size.", "method": "Plane-wave PAW DFT in our DFT code. rev-vdW-DF2 made the structures and vibrations, from starts that learned potentials proposed, and r²SCAN+rVV10, optB88-vdW and RPBE are single points on those structures. optB88-vdW is close kin to rev-vdW-DF2, so their agreement shows little, and RPBE has no dispersion, so it binds large fragments too weakly. A star marks what is adsorbed. Each fragment is alone in its cell on a clean face, where a film that grows is crowded and rough. Energies are electronic, with no zero-point energy unless they say so. The slab is Al66Ti18, with its lowest 48 atoms held, in a cell of 1.40 nm² by 25 Å, with a dipole correction. Its k-mesh is 2×2 shifted for structures and 3×3 shifted for energies, which are extrapolated from a Gaussian smearing of 0.2 eV. Each energy had a search for lower electronic states. rev-vdW-DF2's also tested for a magnet, and the other methods have spin only where it found one. Wavenumbers are with the slab held still, so by the reduced mass the stretch of a bond to one of its atoms is too low, by up to about half where that atom is much the lighter. Reactants and products are each at their lowest found, and apart, from runs that aren't among those timed here. Atoms count as bonded within 1.22 times the sum of their covalent radii plus 0.1 Å, and hollows of different stacking aren't told apart.", "search": "The learned potential PET-MAD began 18 scans and 40 guesses with the bonds half made, and refined the lowest, which it also tried at 24 other places. Another learned potential climbed from 32 copies of the lowest tops. DFT tried 3 of the lowest paths, and a lower one may exist. Moves between sites and conformers are taken to be faster than the step. One calculator jumped between all these structures, which is the likely cause of any warning on its trajectory's energy.", "known_errors": ["Against 15 barriers of small molecules on Ru, Rh, Ir and NiAl, derived from measurements (three are those of functionals that match molecular beams, one of them RPBE), the mean absolute error was 0.41 eV (46% of the mean size) in rev-vdW-DF2, 0.50 (55%) in r²SCAN+rVV10, 0.35 (39%) in optB88-vdW and 0.16 (18%) in RPBE. On average rev-vdW-DF2 put the 7 from the gas 0.56 eV (77%) too low, the 5 splittings on the surface 0.29 eV (31%) too low and the 3 recombinations 0.28 eV (22%) too high. In rev-vdW-DF2, 29 differences between them of over 0.2 eV (0.87 on average) were 58% off, and 86% had the right sign. So rev-vdW-DF2 missed our pass mark (0.2 eV and 25%, with differences under 50% off and 85% right in sign). RPBE met it. Trends between faces are barely tested. No measured case had a halogen, a precursor or a large ligand, or was on Mo or a silicide.", "In all 26 whole reactions that were checked against tabulated enthalpies (of metal halides, carbonyls and RuO₄), all four methods put the way from the gaseous precursor to the film too far uphill, by a mean 1.6 to 1.9 eV a molecule (47% to 57% of the mean size). Their spread doesn't show this error, and how it's shared among the steps is unknown.", "A random 162 steps were searched again on PET-MAD alone, about three times as hard and from another seed. In rev-vdW-DF2 its top was over 0.1 eV lower (about 14% of a typical barrier) in 24, and that much higher in 11. Only 10 of the lower ones were converged saddles that lead to the products, and those were at most 0.5 eV lower.", "As a test of the program alone, VASP made r²SCAN+rVV10 single points on the same structures for 1099 steps of smaller fragments without spin. Its barriers differed from our DFT code's by a mean 0.004 eV (0.6% of their mean size), and by at most 0.03."], "outcome": "The top is a saddle that was converged on DFT's forces, with a negative curvature along its mode. DFT relaxations from its two sides gave the structures before and after it. Those could stop at 0.05 eV/Å, so either may be a shelf and no true minimum.", "top_above_the_reactants_eV": {"rev-vdW-DF2": 0.23, "r²SCAN+rVV10": 0.27, "optB88-vdW": 0.25, "RPBE": 0.21, "range": "0.06 eV, 25% of their mean size (0.04 eV without RPBE)"}, "reaction_energy_eV": {"rev-vdW-DF2": 0.29, "r²SCAN+rVV10": 0.34, "optB88-vdW": 0.31, "RPBE": 0.23, "range": "0.11 eV, 38% of their mean size (0.05 eV without RPBE)", "signs": "agree"}, "rates": {"about": "By transition-state theory, at kT/h over the highest in free energy of the top and the two sides, with no tunnelling, diffusion or count of equivalent paths. Where two fragments meet, a constant is per site, and is to be multiplied by both coverages. The adsorbate's atoms vibrate harmonically on a rigid slab, with imaginary modes and those under 50 cm⁻¹ raised to that, which understates the entropy of what is loosely bound.", "°C": [200, 300, 400], "forward": {"rev-vdW-DF2_zero_point_change_to_the_top_eV": -0.01, "rev-vdW-DF2_prefactor_over_the_top_at_300_°C_per_s": "8.8e+12", "log10_rate_constant_per_s": {"rev-vdW-DF2": [10.6, 11.1, 11.4], "r²SCAN+rVV10": [10.2, 10.7, 11.0], "optB88-vdW": [10.4, 10.8, 11.2], "RPBE": [10.8, 11.2, 11.5], "range": [0.6, 0.5, 0.5], "range_without_RPBE": [0.4, 0.4, 0.4]}}, "backward": {"rev-vdW-DF2_zero_point_change_to_the_top_eV": 0.0, "rev-vdW-DF2_prefactor_over_the_top_at_300_°C_per_s": "1.2e+12", "log10_rate_constant_per_s": {"rev-vdW-DF2": [12.8, 12.7, 12.6], "r²SCAN+rVV10": [12.8, 12.7, 12.6], "optB88-vdW": [12.7, 12.6, 12.5], "RPBE": [12.4, 12.3, 12.3], "range": [0.4, 0.4, 0.3], "range_without_RPBE": [0.1, 0.1, 0.1]}}}, "in_rev-vdW-DF2": {"apart": {"AlFI*": "Al to 4 Al and 1 Ti; F to 1 Al", "AlF*": "Al to 4 Al and 1 Ti", "I*": "I to 2 Al"}, "along_the_path": {"before": {"eV_against_the_top_on_the_structures_mesh": -0.14, "parting_Al1–I3_Å": 2.7, "bonded": "Al to 4 Al and 1 Ti; I to 1 Al"}, "top": {"eV_against_the_top_on_the_structures_mesh": 0.0, "parting_Al1–I3_Å": 3.32, "bonded": "Al to 4 Al and 1 Ti; I to 2 Al"}, "after": {"eV_against_the_top_on_the_structures_mesh": 0.0, "parting_Al1–I3_Å": 3.57, "bonded": "Al to 4 Al and 1 Ti; I to 2 Al"}}, "at_the_top": {"bonds_to_the_slab_Å": {"Al1–Ti(s)": [2.56], "Al1–Al(s)": [2.88, 2.9, 2.95, 2.97], "I3–Al(s)": [2.8, 2.94]}, "own_bonds_Å": {"Al1–F2": 1.67}, "bader_charge_e": -0.8, "bader_charges_e": {"Al1": 0.75, "F2": -0.89, "I3": -0.66}, "work_function_eV": {"clean": 4.3, "with_it": 4.71}, "d_band_centre_of_the_bonded_atoms_when_clean_eV": 1.23, "largest_move_of_a_slab_atom_Å": 0.08, "wavenumbers_cm-1": "17i 30 59 87 94 127 176 199 791", "structure_Å": "Al1 0.00 0.00 1.30; F2 -0.43 0.18 2.91; I3 2.47 -1.86 2.52; Ti(s) -0.06 0.00 -1.26; Al(s) -1.47 -2.19 -0.02; Al(s) 1.34 2.20 -0.02; Al(s) 1.31 -2.21 0.00; Al(s) -1.46 2.21 -0.04; Al(s) 4.03 -2.12 0.05"}}, "notes": ["In rev-vdW-DF2, r²SCAN+rVV10, optB88-vdW the top lies below the reactants or the products, so the barrier is only the rise to the higher of those."], "run_times": ["a search for a fragment's poses with the learned potential PET-MAD (87 atoms): 359 s on 16 vCPUs (AMD EPYC).", "a search for a step's saddles with the learned potential PET-MAD (87 atoms): 695 s on 16 vCPUs (AMD EPYC).", "rev-vdW-DF2 search for a saddle and its ends in our DFT code, with the learned potential PET-MAD choosing the steps, 2 runs (87 atoms): 325 to 522 s each on 16 vCPUs (AMD EPYC, Intel Xeon).", "rev-vdW-DF2 relaxation of a slab in our DFT code (84 atoms): 22 s on 16 vCPUs (AMD EPYC).", "rev-vdW-DF2 single point on a slab in our DFT code, with a search for lower electronic states, 3 runs (84 to 87 atoms): 16 to 438 s each on 16 vCPUs (AMD EPYC, Intel Xeon).", "r²SCAN+rVV10 single point on a slab in our DFT code, with a search for lower electronic states, 2 runs (84 to 87 atoms): 87 to 104 s each on 16 vCPUs (AMD EPYC).", "optB88-vdW single point on a slab in our DFT code, with a search for lower electronic states, 2 runs (84 to 87 atoms): 23 to 91 s each on 16 vCPUs (AMD EPYC, Intel Xeon).", "RPBE single point on a slab in our DFT code, with a search for lower electronic states, 2 runs (84 to 87 atoms): 21 to 30 s each on 16 vCPUs (AMD EPYC).", "searches for saddles and their ends with a learned potential, and not DFT (87 atoms): 7 s on one shared H100.", "rev-vdW-DF2 force constants of an adsorbate by finite differences in our DFT code (87 atoms): 347 s on 16 vCPUs (AMD EPYC)."]}